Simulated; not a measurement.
{"formula": "C3H19NNa2O12P2", "space_group": "P-1", "property": "refractive index and optical absorption", "method": {"name": "r²SCAN+rVV10 by independent particles, moved to HSE06's gap, without excitons, local fields, phonons or spin–orbit coupling", "program": "dft", "known_error": "In our tests on 54 crystals with direct gaps over 1.2 eV, it missed the refractive index measured below the gap by 3% on average, while Abbe numbers were about a quarter too high, and absorption near the edge was often only half the measured."}, "notes": ["Local fields would lower the index and the absorption most for light polarised perpendicular to its chains.", "The onsets share the error of HSE06's gap. In our tests on 19 crystals other than halides to which it gave over 6 eV, HSE06 missed the measured gap, mostly an edge of absorption, by 0.65 eV on average, and was usually too narrow.", "The remaining notes are on the crystal's structure and ground state.", "The gap in r²SCAN+rVV10 is typically 20 to 30% too narrow, by our tests."], "structure": {"cell": {"a": 5.867, "b": 10.768, "c": 11.073, "alpha": 113.9, "beta": 93.5, "gamma": 91.96}, "sites": [["Na", "2i", 0.0993, 0.3347, 0.1264], ["Na", "2i", 0.3131, 0.1493, 0.8465], ["C", "2i", 0.2273, 0.7599, 0.5393], ["C", "2i", 0.2357, 0.6436, 0.5842], ["C", "2i", 0.4239, 0.6589, 0.692], ["P", "2i", 0.3986, 0.5067, 0.7324], ["P", "2i", 0.4167, 0.8157, 0.8442], ["O", "2i", 0.0758, 0.9777, 0.1468], ["O", "2i", 0.0824, 0.3268, 0.9041], ["O", "2i", 0.1751, 0.8351, 0.8875], ["O", "2i", 0.2212, 0.535, 0.8335], ["O", "2i", 0.2244, 0.9488, 0.3756], ["O", "2i", 0.3222, 0.3818, 0.6028], ["O", "2i", 0.3426, 0.1368, 0.6279], ["O", "2i", 0.3503, 0.3317, 0.3486], ["O", "2i", 0.3636, 0.5119, 0.2159], ["O", "2i", 0.378, 0.6849, 0.1004], ["O", "2i", 0.3931, 0.1854, 0.0603], ["O", "2i", 0.4758, 0.9343, 0.7956], ["N", "2i", 0.1202, 0.7069, 0.4012], ["H", "2i", -0.0118, 0.0518, 0.1389], ["H", "2i", 0.0464, 0.3343, 0.6042], ["H", "2i", 0.0857, 0.6812, 0.1078], ["H", "2i", 0.0694, 0.6273, 0.617], ["H", "2i", 0.1137, 0.9211, 0.056], ["H", "2i", 0.1141, 0.7861, 0.3714], ["H", "2i", 0.1315, 0.4044, 0.8847], ["H", "2i", 0.1262, 0.8415, 0.6012], ["H", "2i", 0.1657, 0.9575, 0.2952], ["H", "2i", 0.2149, 0.6315, 0.3356], ["H", "2i", 0.2628, 0.5506, 0.4978], ["H", "2i", 0.2781, 0.0744, 0.5391], ["H", "2i", 0.3478, 0.2272, 0.6252], ["H", "2i", 0.3812, 0.9186, 0.3615], ["H", "2i", 0.3576, 0.351, 0.4441], ["H", "2i", 0.358, 0.6359, 0.0037], ["H", "2i", 0.3977, 0.8037, 0.5403], ["H", "2i", 0.3866, 0.6134, 0.1348], ["H", "2i", 0.3562, 0.0447, 0.1918]], "relaxed_in": "r²SCAN+rVV10", "starting_structure": "a measured one from the Crystallography Open Database"}, "values": {"refractive_index_at_long_wavelengths": 1.56, "electronic_permittivity": 2.43, "refractive_index_at_589_nm": 1.57, "refractive_index_at_589_nm_by_polarisation": {"at 40° from b": 1.56, "at 18° from c": 1.57, "at 22° from a": 1.58}, "birefringence_at_long_wavelengths": 0.016, "birefringence_at_589_nm": 0.016, "abbe_number": 74, "onset_of_direct_absorption_at_1_per_μm_eV": 6.8, "onset_above_band_gap_eV": 0.57, "onset_of_direct_absorption_at_10_per_μm_eV": 8.4, "direct_absorption_at_589_nm_per_μm": 0, "efficiency_of_an_ideal_solar_cell_0.5_μm_thick_by_direct_absorption_percent": 0.0}, "ground_state": {"method": "r²SCAN+rVV10", "program": "dft", "energy_above_hull_meV_per_atom": 73, "magnetic_order": "none"}, "notes_on_the_results": {"notes": ["Every transition is moved up by 1.16 eV, which makes the least direct gap 6.28 eV, as in HSE06. The band gap in HSE06 is 6.24 eV, and without phonons nothing is absorbed between the two.", "The transition across r²SCAN+rVV10's least direct gap, at Γ, is weak: its Kane energy 2|p|²/m is 0.34 eV, as a mean over polarisations. The first transition at that point whose mean Kane energy is 1 eV or more lies 2.25 eV higher.", "Direct absorption that is under 1 per μm, but can still matter in a thick piece, begins at the least direct gap of 6.28 eV.", "Some polarisation reaches 1 per μm at 6.30 eV, and at 7.50 eV all of them do, a spread of 1.20 eV. The first polarisation lies at 17° from b and the last at 38° from a, 86° apart. In between, the strongest absorption falls back to 1.7 per μm, at 6.68 eV."]}, "run_times": {"this_property": ["HSE06 single point with band energies (78 atoms, 12 k-points, bands at 4 k-points): 34 s on 32 vCPUs (AMD EPYC).", "r²SCAN+rVV10 single point with independent-particle optics (78 atoms, 36 k-points, 18-point k-mesh for the optics, 304 bands, k·p interpolation between the k-points): 70 s on 16 vCPUs (AMD EPYC).", "r²SCAN+rVV10 single point with independent-particle optics (78 atoms, 36 k-points, 1 k-point for the optics, 118 empty bands): 54 s on 16 vCPUs (AMD EPYC).", "Together these used 51 vCPU-minutes."]}}